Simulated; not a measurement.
{"formula": "KFe(HPO3)2", "space_group": "P6_3mc", "property": "dielectric response", "method": {"name": "r²SCAN+U (U = 2.5 eV on Fe) finite displacements for the vibrations and the Born charges, by forces and Berry phases, and HSE06 perturbation theory for the electronic permittivity, at 0 K, in its magnetic order and averaged over that order's domains", "program": "dft", "known_error": "In our tests of this method on magnetic insulators in which HSE06 gave a value, most of them with a U, the electronic permittivity was typically 5% from the measured one (12 crystals, whose mean errors reached 10%), and the static one typically 7% (15, many measured at room temperature, whose mean errors reached 21%), but no tested crystal was molecular or hydrogen-bonded."}, "notes": ["Perturbation theory here doesn't take r²SCAN with spin, so the electronic permittivity is HSE06's, on the same structure.", "Harmonic stretches of bonds to H lie several per cent above the real ones.", "Any group that turns in the real crystal, and would add to the static permittivity, is held here in one orientation.", "The indices and the reflectance, at normal incidence, hold well below the gap and above the vibrations, and the polarisability is by Clausius and Mossotti's relation. A single permittivity is a mean over directions, and the single index and the reflectance follow from the mean electronic permittivity. The principal indices are listed lowest first, and the birefringence is their spread.", "Tensors have x along a and y in the plane of a and b, and a Born tensor is that of the atom at its site's listed position, with a row for each direction of the field. An element's sites are numbered in the structure's order.", "The listed frequencies are harmonic, at Γ and transverse, with each degenerate set given once. Stability away from Γ wasn't calculated.", "The static permittivity is for a cell that keeps its shape, so it leaves out any part from a piezoelectric strain.", "The remaining notes are on the crystal's structure and ground state.", "In our tests on oxides, the gap in r²SCAN with a U missed measured ones by 0.5 eV on average, and was about as often too wide as too narrow.", "r²SCAN+U can choose the wrong magnetic order, or give one to a crystal that really has none."], "values": {"static_permittivity": 7.89, "electronic_permittivity": 2.82, "ionic_permittivity": 5.06, "refractive_index": 1.68, "principal_refractive_indices": [1.582, 1.728, 1.728], "birefringence": 0.146, "reflectance_below_the_gap": 0.064, "electronic_polarisability_Å3_per_formula_unit": 13.6, "static_permittivity_tensor": [[9.04, 0, 0], [0, 9.04, 0], [0, 0, 5.59]], "electronic_permittivity_tensor": [[2.98, 0, 0], [0, 2.98, 0], [0, 0, 2.5]], "born_charges_e": [{"site": "K", "mean": 1.23, "tensor": [[1.15, 0, 0], [0, 1.15, 0], [0, 0, 1.39]]}, {"site": "Fe", "mean": 3.89, "tensor": [[4.43, 0, 0], [0, 4.43, 0], [0, 0, 2.83]]}, {"site": "H1", "mean": -0.2, "tensor": [[-0.22, 0, 0], [0, -0.22, 0], [0, 0, -0.17]]}, {"site": "H2", "mean": -0.24, "tensor": [[-0.29, 0, 0], [0, -0.29, 0], [0, 0, -0.14]]}, {"site": "P1", "mean": 3.11, "tensor": [[4.01, 0, 0], [0, 4.01, 0], [0, 0, 1.3]]}, {"site": "P2", "mean": 3.43, "tensor": [[4.11, 0, 0], [0, 4.11, 0], [0, 0, 2.05]]}, {"site": "O1", "mean": -1.81, "tensor": [[-2.61, 0.79, -0.01], [0.79, -1.69, 0.01], [0.07, -0.04, -1.14]]}, {"site": "O2", "mean": -1.93, "tensor": [[-2.77, 0.91, -0.82], [0.91, -1.72, 0.47], [-0.55, 0.32, -1.28]]}], "infrared_active_frequencies_cm-1": [97, 108, 123, 238, 239, 257, 297, 310, 446, 486, 536, 641, 1003, 1022, 1033, 1034, 1059, 1083, 2543, 2560], "permittivity_that_each_adds": [0.68, 0.28, 0.68, 0.12, 0.06, 0.99, 1.39, 0.11, 0.0, 0.0, 0.09, 0.06, 0.0, 0.01, 0.3, 0.18, 0.03, 0.1, 0.0, 0.0], "other_optical_frequencies_cm-1": [42, 44, 46, 80, 83, 116, 134, 161, 162, 230, 246, 265, 295, 323, 446, 487, 559, 668, 1002, 1026, 1030, 1033, 1079, 1084, 2544, 2561], "highest_polar_longitudinal_frequency_cm-1": 2561}, "structure": {"cell": {"a": 5.342, "c": 12.21}, "sites": [["K", "2b", "1/3", "2/3", 0], ["Fe", "2b", "1/3", "2/3", 0.296], ["H", "2a", 0, 0, 0.2399], ["H", "2b", "1/3", "2/3", 0.5515], ["P", "2a", 0, 0, 0.3537], ["P", "2b", "1/3", "2/3", 0.6657], ["O", "6c", 0.1572, 0.8428, 0.3937], ["O", "6c", 0.4921, 0.5079, 0.6987]], "relaxed_in": "r²SCAN+U (U = 2.5 eV on Fe)", "starting_structure": "a calculated one from the Materials Cloud three-dimensional crystals database, as copied in the data set Massive Atomic Diversity"}, "ground_state": {"method": "r²SCAN+U", "program": "dft", "energy_above_hull_meV_per_atom": 34, "magnetic_order": "antiferromagnetic"}, "notes_on_the_results": {"notes": ["Of the 5.06 that the ions add to the mean permittivity, 1.39 comes from the vibration at 297 cm⁻¹ (kinetic energy 77% O and 19% Fe), 0.99 from that at 257 cm⁻¹ (49% O and 40% Fe) and 0.68 from that at 97 cm⁻¹ (78% O, 11% P and 10% K). The polar vibrations' mean frequency, weighted by what each adds and taken over inverse squares, is 169 cm⁻¹.", "The lowest optical vibration's kinetic energy is 100% O, and the highest one's 97% H.", "For comparison, the crystal was relaxed again and calculated wholly in PBEsol, with a U of 3.5 eV on Fe. Its volume there is 0.1% smaller. Its gap on the k-mesh is then 2.01 eV. That gives a mean electronic permittivity of 3.30 and a static one of 9.36, with the lowest vibration at 29i cm⁻¹. That relaxation, and any run in PBEsol with phonons or Berry phases, count in this record's times, but not in its values."]}, "run_times": {"this_property": ["r²SCAN+U finite-difference Γ-point phonons with their ground state (48 atoms, 45 k-points, spin-polarised): 61 min on 16 vCPUs (Intel Xeon).", "r²SCAN+U single point with Berry-phase polarisation, 45 runs (48 atoms, 72 k-points, spin-polarised): 38 s to 3.5 min each on 16 vCPUs, summing to 86 min.", "HSE06 single point (48 atoms, 8 k-points, spin-polarised): 59 s on 16 vCPUs (Intel Xeon).", "HSE06 DFPT permittivity and Born charges with their ground state (48 atoms, 8 k-points, further k-points of its own for the field's response, spin-polarised): 15 min on 32 vCPUs (Intel Xeon).", "PBEsol+U single point (48 atoms, 16 k-points, spin-polarised): 40 s on 4 vCPUs (AMD EPYC).", "PBEsol+U single point (48 atoms, 60 k-points, spin-polarised): 39 s on 16 vCPUs (AMD EPYC).", "PBEsol+U relaxation (48 atoms, 16 k-points, spin-polarised, 5 steps): 24 s on 16 vCPUs (AMD EPYC).", "PBEsol+U single point with band energies, 2 runs (48 atoms, 60 k-points, spin-polarised): 36 s (bands at 4 k-points) and 75 s (bands at 42 k-points) on 16 vCPUs (AMD EPYC).", "PBEsol+U DFPT Γ-point phonons, permittivity and Born charges with their ground state (48 atoms, 45 k-points, further k-points of its own for the field's response, spin-polarised): 48 min on 16 vCPUs (Intel Xeon).", "Together these used 61 vCPU-hours."]}}